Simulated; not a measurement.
{"material": "amorphous As₈Te₆₀S₃₂", "nominal_atomic_percent": {"As": 8.0, "S": 32.0, "Te": 60.0}, "how_its_cells_were_made": "A learned potential (a NEP) cooled 6 melts of about 100 atoms (starting temperature 1200 K) at 0.7 K/ps, under 0.3 GPa, and another, PET-MAD, annealed them. VASP, in r²SCAN+rVV10 without spin, then relaxed each glass's atoms and volume at 0 K. The melts were cooled under a load, which was chosen to bring six trial glasses near their measured densities. So fast a quench leaves more disorder than a real glass has, and the composition may really crystallise or unmix.", "cell": "Number 6 of 6. One cell's values scatter about the glass's.", "atoms_in_the_cell": {"As": 8, "S": 32, "Te": 60}, "structure": {"method": "A learned potential's quench, last relaxed in r²SCAN+rVV10 by our DFT code.", "cubic_cell_side_angstrom": 14.774, "positions_angstrom": {"As": [[8.18, 0.19, 9.19], [1.08, 3.98, 14.45], [4.66, 7.52, 9.74], [1.88, 2.8, 11.52], [14.44, 1.76, 5.1], [9.37, 6.22, 10.81], [11.28, 7.27, 8.36], [5.89, 5.79, 7.41]], "S": [[13.01, 8.69, 9.02], [3.72, 1.71, 12.3], [1.73, 13.52, 12.96], [5.7, 0.5, 1.93], [7.62, 6.42, 6.12], [13.18, 5.33, 6.4], [11.82, 14.51, 0.89], [2.13, 4.84, 12.62], [5.06, 7.91, 7.51], [0.41, 2.16, 13.12], [2.74, 3.06, 0.84], [1.8, 1.16, 7.78], [8.16, 7.14, 12.53], [7.11, 14.15, 7.26], [0.88, 10.07, 7.35], [10.79, 8.32, 6.45], [8.63, 13.41, 6.12], [2.05, 8.48, 4.15], [2.95, 5.99, 9.69], [13.9, 10.14, 3.91], [1.67, 8.26, 7.65], [7.46, 2.36, 8.79], [9.42, 8.04, 9.49], [11.55, 6.63, 11.45], [14.55, 0.74, 3.13], [5.29, 7.96, 0.52], [6.49, 14.46, 10.63], [1.29, 0.4, 5.95], [7.57, 5.41, 13.49], [6.35, 5.98, 9.67], [6.65, 11.19, 12.34], [10.88, 12.02, 12.77]], "Te": [[8.13, 9.35, 3.94], [12.6, 5.36, 14.73], [12.14, 0.85, 9.2], [0.5, 14.49, 11.08], [5.39, 3.47, 4.55], [10.28, 13.6, 2.45], [4.16, 7.54, 4.31], [8.16, 12.47, 1.03], [9.47, 4.91, 6.68], [1.13, 9.4, 11.61], [2.43, 3.8, 3.35], [11.4, 3.19, 3.15], [5.15, 5.24, 13.08], [10.21, 6.49, 0.78], [14.29, 7.73, 13.35], [4.24, 6.14, 1.86], [12.06, 2.32, 0.61], [8.47, 2.38, 6.54], [8.97, 9.79, 0.88], [14.13, 13.03, 3.39], [12.14, 0.71, 6.03], [7.05, 4.22, 2.45], [8.04, 1.27, 14.24], [12.26, 12.53, 9.11], [12.3, 4.39, 11.92], [5.7, 10.25, 3.19], [0.75, 7.19, 9.7], [2.43, 10.65, 2.17], [14.66, 4.17, 7.98], [9.59, 11.78, 9.36], [14.68, 6.61, 4.92], [4.39, 11.36, 11.59], [3.64, 2.76, 7.54], [11.88, 9.86, 2.6], [12.77, 12.74, 6.29], [14.31, 10.97, 14.66], [9.38, 2.1, 12.1], [14.52, 4.8, 2.83], [5.49, 0.63, 4.31], [0.07, 13.67, 14.72], [9.0, 11.07, 6.76], [4.87, 11.07, 8.86], [3.63, 14.7, 0.81], [7.64, 13.52, 12.57], [3.63, 13.47, 8.27], [1.52, 7.07, 0.49], [11.73, 0.63, 12.08], [8.85, 2.11, 2.97], [3.38, 8.6, 13.77], [1.17, 12.56, 9.26], [13.27, 9.46, 6.55], [11.09, 7.23, 3.27], [11.94, 3.73, 9.04], [5.01, 11.94, 5.22], [9.78, 9.89, 12.92], [5.21, 3.23, 11.2], [4.18, 12.07, 0.39], [13.05, 11.0, 12.2], [2.23, 4.89, 6.22], [2.15, 12.5, 4.15]]}}, "density": {"method": "The volume that VASP's r²SCAN+rVV10 gave after the learned potential's quench.", "known_error": "It was about 4% under the measured density in 32 chalcogenide glasses and films.", "g_per_cm3": 4.78}, "thermal_conductivity": {"method": "Calculated by the harmonic theory of Allen and Feldman, in r²SCAN+rVV10 without spin, by our plane-wave PAW DFT code. That relaxed the cell's atoms again at its volume, to 0.003 eV/Å, and found its force constants by perturbation theory, at 300 eV and Γ. They were interpolated to 4×4×4 wavevectors. The long-ranged forces of the Born charges are left out in this cell, where the filled and empty levels at that k-point, which may be a defect's, lie within 0.5 eV, and the levels there are smeared by 0.05 eV. A mode's diffusivity sums its couplings to the others by the heat flux, and we gave that sum's delta function a Gaussian's standard deviation of 0.32 meV, which is four spacings of the lower half of the modes. The modes have Bose–Einstein statistics, and the structure is frozen at every temperature. Anharmonicity, the long free paths of sound waves, any electrons' heat and a film's interfaces are left out.", "known_error": "It usually reads low, and it failed its check on changes. For about 35 chalcogenide glasses and films at room temperature, it gave a median of about 0.75 of the measured value, and 0.6 to 1.15 for eight in ten. Most bulk selenides read about 0.7, as did Ge₂Sb₂Te₅, the best-measured film, while one laboratory's films and two Te-rich glasses mostly read high. It followed the changes among bulk Ge–Ga–Se glasses, but among like tellurides it did worse than assuming none. Other temperatures are unchecked, and many such glasses soften or crystallise below 600 K.", "cautions": ["Some of these results are doubtful; see the notes after them."], "at_300_k_w_per_m_k": 0.141, "along_x_y_and_z_at_300_k_w_per_m_k": [0.133, 0.144, 0.145], "by_temperature_w_per_m_k": {"100 K": 0.132, "150 K": 0.137, "200 K": 0.139, "250 K": 0.14, "300 K": 0.141, "400 K": 0.141, "500 K": 0.142, "600 K": 0.142}, "notes_on_the_results": {"cautions": ["In this cell, some interpolated modes away from Γ are imaginary, and are left out."]}}, "run_times": ["r²SCAN+rVV10 relaxation, perturbation theory and Allen–Feldman sums in our DFT code (100 atoms): 1,077 s on 16 vCPUs (AMD EPYC)."]}